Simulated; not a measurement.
{"formula": "Sn4PSe3", "space_group": "P2/c", "property": "Bader charges", "method": {"name": "r²SCAN+rVV10, with Bader's analysis of the density", "program": "our DFT code", "known_error": "In our tests on over 100 crystals, our DFT code's and VASP's mean charges of an element differed by 0.01 e in the median, and by about 0.3 e at most, in perchlorates, where our DFT code's match a calculation with all the electrons."}, "notes": ["A Bader charge is not an oxidation state: in a salt it's usually smaller, and in an alloy it also counts how the atoms share the space.", "Our own script averages the atoms' charges, and gives any maximum of the density on a bond between two like atoms of a non-metal or metalloid to those atoms.", "Electrons between the atoms, as in an electride, count as an atom's unless the density has a maximum there.", "The values leave out spin–orbit coupling."], "values": {"mean_charges_e": {"Sn": 0.91, "P": -1.01, "Se": -0.87}, "mean_basin_volumes_Å3": {"Sn": 22.4, "P": 25.4, "Se": 28.8}}, "structure": {"cell": {"a": 7.196, "b": 8.318, "c": 7.144, "beta": 109.7}, "sites": [["Sn", "4g", 0.2311, 0.1152, 0.004], ["Sn", "4g", 0.2464, 0.3644, 0.4888], ["P", "2e", 0, 0.1235, 0.25], ["Se", "2e", 0, 0.6259, 0.25], ["Se", "2f", 0.5, 0.375, 0.25], ["Se", "2f", 0.5, 0.8753, 0.25]], "relaxed_in": "r²SCAN+rVV10", "starting_structure": "a calculated one from the Alexandria database"}, "ground_state": {"method": "r²SCAN+rVV10", "program": "our DFT code", "energy_above_hull_meV_per_atom": 63, "magnetic_order": "none"}, "run_times": {"this_property": ["Our DFT code, r²SCAN+rVV10 single point with Bader charges (16 atoms, 210 k-points): 33 s on 16 vCPUs (Intel Xeon)."]}}